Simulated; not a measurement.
{"formula": "Ge2VO6", "space_group": "P2_1/c", "property": "orbital make-up of the electronic states", "method": {"name": "r²SCAN+U (U = 1 eV on V), with Löwdin's projections of the states", "program": "our DFT code", "known_error": "In our tests on eleven compounds of Cr to Ni, VASP's U, which acts on other orbitals than our DFT code's, gave the d states 1 to 9 points more of the valence edge, in one made the lowest empty state another band's, and moved the d states' centre up by up to 0.4 eV and the anion's p down by up to 0.6 in the five where those were compared, while another choice of orbitals often changes a share by 10 to 60% of itself."}, "notes": ["Our DFT code projects the states on free atoms' orbitals, made orthogonal by Löwdin's method, and our own script averages over energy, so counts and shares are approximate.", "A shell's centre is the mean energy of the middle 80% of its filled states, over all its element's atoms, and its marks are the means around their 10% and 90% points. Its count includes its share of the bonds, so a formally empty shell has one too.", "What a shell has below the lowest energy that is counted, as in the 2s bands of N, O and F, is left out, so its count can be short.", "Energies are from the valence-band top, and states are counted down to −12 eV, or −17 for Ge 4s. A shell may have gaps between its marks, so its centre is a mean and needn't be a level. Weight in a distant band can pull a mark far out, and the centre too.", "The U lowers the filled states of the shell that it acts on and raises the empty ones, so these figures depend on its size.", "The shares of the highest filled and the lowest empty state are means over any states that are degenerate with them. Those within 0.3 eV can differ, since a flatter band nearby can outweigh that state.", "The rest of the states lies in shells that aren't named, such as most elements' outer s, or in no orbital, as between the atoms. Most metals' empty p shells aren't projected on, so their neighbours' counts and shares take in part of that weight.", "The remaining notes are on the crystal's structure and ground state.", "r²SCAN+U can choose the wrong magnetic order, or give one to a crystal that really has none.", "A U can give moments to a compound with one d electron that really has none, as it does the metal SrVO₃, and VO₂, whose ions really pair."], "caution": "The crystal's structure or ground state is in some doubt; see the notes after the results.", "values": {"filled_shells": {"Ge 4s": {"electrons_per_atom": 0.5, "centre_eV": -8.88, "lower_mark_eV": -10.0, "upper_mark_eV": -6.4}, "Ge 4p": {"electrons_per_atom": 0.9, "centre_eV": -5.68, "lower_mark_eV": -7.2, "upper_mark_eV": -3.3}, "V 3d": {"electrons_per_atom": 2.9, "centre_eV": -3.76, "lower_mark_eV": -6.7, "upper_mark_eV": -0.3}, "O 2p": {"electrons_per_atom": 5.0, "centre_eV": -3.94, "lower_mark_eV": -7.2, "upper_mark_eV": -2.1}}, "shares_within_0.3_eV_of_the_valence_band_top_percent": {"V 3d": 60, "O 2p": 36, "Ge 4p": 1, "the rest": 2}, "shares_within_0.3_eV_of_the_conduction_band_bottom_percent": {"V 3d": 76, "O 2p": 18, "Ge 4s": 2, "Ge 4p": 2, "the rest": 3}, "shares_of_the_highest_filled_state_percent": {"V 3d": 58, "O 2p": 38, "Ge 4p": 1, "the rest": 3}, "shares_of_the_lowest_empty_state_percent": {"V 3d": 75, "O 2p": 13, "Ge 4s": 6, "Ge 4p": 1, "the rest": 5}, "other_spins_edge_below_the_valence_band_top_eV": 1.5, "other_spins_edge_above_the_conduction_band_bottom_eV": 0.71, "top_and_bottom_have_opposite_spins": false}, "structure": {"cell": {"a": 9.551, "b": 8.734, "c": 5.505, "beta": 103.31}, "sites": [["Ge", "4e", 0.0431, 0.164, 0.286], ["Ge", "4e", 0.4528, 0.1594, 0.6833], ["V", "4e", 0.2496, 0.6504, 0.9988], ["O", "4e", 0.1122, 0.5212, 0.8649], ["O", "4e", 0.1114, 0.2113, 0.0305], ["O", "4e", 0.1452, 0.6737, 0.2857], ["O", "4e", 0.3562, 0.68, 0.7452], ["O", "4e", 0.3788, 0.2445, 0.3986], ["O", "4e", 0.3956, 0.529, 0.181]], "relaxed_in": "r²SCAN+U (U = 1 eV on V)", "starting_structure": "a calculated one from the Alexandria database"}, "ground_state": {"method": "r²SCAN+U", "program": "our DFT code", "energy_above_hull_meV_per_atom": 95, "magnetic_order": "ferromagnetic", "kind_of_order_is_decided_in_this_method": false}, "notes_on_the_results": {"notes": ["The remaining notes are on the crystal's structure and ground state.", "The crystal lies 95 meV per atom above another structure of this formula, one from our own calculations in space group P4_2/mnm.", "The magnetic order is undecided, since the lowest states are too close to rank with confidence.", "The gap depends on the order: in r²SCAN+U and on the same k-points, another state, with opposed spins and no net moment, has a gap that is 0.11 eV wider.", "The electrons with a U may settle in several states, and this is the lowest that a search found in this cell."]}, "run_times": {"this_property": ["Our DFT code, r²SCAN+U single point with density of states (36 atoms, 45 k-points, 462-point k-mesh for the density of states, spin-polarised): 6.9 min on 16 vCPUs (AMD EPYC)."]}}